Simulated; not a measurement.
{"formula": "NaSrAs", "space_group": "P-62m", "property": "refractive index and optical absorption", "method": {"name": "r²SCAN+rVV10 by independent particles, moved to HSE06's gap, without excitons, local fields, phonons or spin–orbit coupling", "program": "dft", "known_error": "In our tests on 54 crystals with direct gaps over 1.2 eV, it missed the refractive index measured below the gap by 3% on average, while Abbe numbers were about a quarter too high, and absorption near the edge was often only half the measured."}, "notes": ["The onsets share the error of HSE06's gap. In our tests on 150 semiconductors to which it gave 1 to 4 eV, HSE06 missed the measured gap by 0.3 eV on average, and was up to about 1 eV too narrow in ionic ones.", "The remaining notes are on the crystal's structure and ground state.", "The gap in r²SCAN+rVV10 is typically 20 to 30% too narrow, by our tests."], "caution": "Some of these results are doubtful; see the notes after them.", "values": {"refractive_index_at_long_wavelengths": 2.74, "electronic_permittivity": 7.5, "refractive_index_at_589_nm": 3.32, "refractive_index_at_589_nm_by_polarisation": {"across c": 3.33, "along c": 3.32}, "birefringence_at_long_wavelengths": 0.021, "birefringence_at_589_nm": 0.007, "abbe_number": null, "onset_of_direct_absorption_at_1_per_μm_eV": 1.76, "onset_above_band_gap_eV": 0.16, "onset_of_direct_absorption_at_10_per_μm_eV": 2.45, "direct_absorption_at_589_nm_per_μm": 4.2, "efficiency_of_an_ideal_solar_cell_0.5_μm_thick_by_direct_absorption_percent": 26.1}, "structure": {"cell": {"a": 7.79, "c": 4.57}, "sites": [["Na", "3f", 0.2416, 0, 0], ["Sr", "3g", 0.5842, 0, 0.5], ["As", "1b", 0, 0, 0.5], ["As", "2c", "1/3", "2/3", 0]], "relaxed_in": "r²SCAN+rVV10", "starting_structure": "a measured one from the Crystallography Open Database"}, "ground_state": {"method": "r²SCAN+rVV10", "program": "dft", "energy_above_hull_meV_per_atom": 0, "magnetic_order": "none"}, "notes_on_the_results": {"notes": ["Every transition is moved up by 0.13 eV, which makes the least direct gap 1.61 eV, as in HSE06. That is also its band gap.", "The transition across r²SCAN+rVV10's least direct gap, at Γ, is allowed: its Kane energy 2|p|²/m is 3.13 eV, as a mean over polarisations (0.00 across c and 9.4 along c).", "Some polarisation reaches 1 per μm at 1.64 eV, and at 1.86 eV all of them do, a spread of 0.22 eV. By axis, it is first reached at 1.86 eV across c and 1.64 eV along c.", "Up to 9 eV, the mean ε₂, smoothed, has a peak of 16 at 3.5 eV.", "Light of 589 nm lies above the direct gap, so the index there is the real part of a complex one, which we haven't tested and which can change fast with the wavelength. The mean index rises by 0.3762 from 656 to 486 nm, for an Abbe number of 6.2, which doesn't count, since the crystal absorbs at or near those wavelengths.", "Sunlight (AM1.5G) offers 25.3 mA/cm² above the band gap of 1.61 eV, of which a film 500 nm thick on a mirror, with no reflection at its front, absorbs 21.7. With only the radiative loss of a perfect absorber with that gap, a film's efficiency would be 26.1%."]}, "run_times": {"this_property": ["HSE06 single point with band energies (9 atoms, 96 k-points, bands at 1 k-point): 21 s on 16 vCPUs (AMD EPYC).", "r²SCAN+rVV10 single point with independent-particle optics, 2 runs (9 atoms, 96 k-points): 20 s (1 k-point for the optics, 30 empty bands) and 4.0 min (59 empty bands) on 4 vCPUs (AMD EPYC).", "Together these used 23 vCPU-minutes."]}}